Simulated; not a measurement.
{"formula": "Sr3InRhO6", "space_group": "R-3c", "property": "point defect", "of": {"defect": "Fe on Rh's site"}, "method": {"name": "r²SCAN supercell at one k-point, searched from several starting structures in PBEsol, corrected for its size, and set against HSE06's band edges", "program": "VASP 6.6.1, with our DFT code for the band edges and the permittivity, and pydefect 0.10.1 for the correction", "known_error": "Twenty-nine levels of Ti to Cu, nearly all in tetrahedral semiconductors, were 0.2 eV from measured ones on average, but both in gaps of over 3.5 eV were 0.8 too high; formation energies were 0.5 eV off for Schottky and Frenkel pairs, nearly all in halides, and a like calculation of neutral oxygen vacancies was 0.8 eV off."}, "notes": ["Where Fe has a partly filled d or f shell, its levels are less sure, since r²SCAN misplaces such a shell.", "The remaining notes are on the crystal's structure and ground state.", "The gap of an oxide of Zn, Cd, In or tetravalent Sn in r²SCAN is often half the real one."], "values": {"host_band_gap_eV": 3.32, "stable_charges": [1, 0, -1], "transition_levels": [{"charges": "+1/0", "above_valence_band_eV": 0.87, "below_conduction_band_eV": 2.45}, {"charges": "0/-1", "above_valence_band_eV": 2.72, "below_conduction_band_eV": 0.6}], "formation_energy_with_fermi_level_at_valence_band_top_eV": {"+1": -0.48, "0": 0.39, "-1": 3.11}, "formation_energy_with_fermi_level_in_mid_gap_eV": 0.39, "growth_for_these_energies": {"favours_the_defect": "most", "chemical_potentials_from_elements_at_0_K_eV": {"Fe": -2.35, "Rh": -0.86}, "in_equilibrium_with": ["solid SrIn₂O₄ from the Materials Project", "solid SrO from the Materials Project", "solid Sr₃Fe₂O₆ from the Materials Project"]}, "unpaired_electrons": {"+1": 2, "0": 5, "-1": 4}, "capture_of_a_carrier": {"charge_before": -1, "captures": "hole", "zero_phonon_line_eV": 2.72, "relaxation_energy_eV": 0.8, "mean_phonon_energy_meV": 58, "huang_rhys_factor": 13.7, "classical_barrier_to_nonradiative_capture_eV": 1.16, "emission_peak_if_radiative_eV": 1.92, "emission_width_at_300_K_eV": 0.56}}, "structure": {"cell": {"a": 9.631, "c": 11.425}, "sites": [["Sr", "18e", 0.3694, 0, 0.25], ["In", "6a", 0, 0, 0.25], ["Rh", "6b", 0, 0, 0], ["O", "36f", 0.0206, 0.1748, 0.385]], "relaxed_in": "r²SCAN", "starting_structure": "a calculated one from the Materials Project"}, "ground_state": {"method": "r²SCAN", "program": "our DFT code", "energy_above_hull_meV_per_atom": 0, "magnetic_order": "none"}, "notes_on_the_results": {"notes": ["Charges from +1 to −3 were calculated, in a supercell of 66 atoms whose images lie 9.6 Å apart. There, at one mean-value k-point, away from Γ, VASP relaxed about 24 defect structures with PBEsol, and then, with r²SCAN, the best at each charge that the defect held. A relaxation stops, often at its first step in the second functional, once it is predicted to gain under 4 meV more in the first or 8 meV in the second, and that gain is counted. One that runs out of steps may have up to 50 meV left. The size correction (after Kumagai and Oba) uses a static permittivity of 12.1 to 13.8 by axis.", "Aligned by the mean electrostatic potential, HSE06's valence-band top lies 0.97 eV below r²SCAN's, and its conduction-band bottom 0.19 eV above r²SCAN's, whose gap is 2.16 eV with the supercell's settings. Unless it is said below, a deep level stays put while those edges move, so its depth changes by that edge's shift.", "At a charge of −1, with four unpaired electrons and 90% of the atoms' spin on one Fe, it has 6 O at 2.11 to 2.14 Å, where Rh had 6 O at 2.06 Å. At a charge of 0, with five unpaired electrons and 84% of the atoms' spin on one Fe, it has 6 O at 2.05 Å, where Rh had 6 O at 2.06 Å. At a charge of +1, with two unpaired electrons and 94% of the atoms' spin on one Fe, it has 6 O at 1.93 Å, where Rh had 6 O at 2.06 Å.", "At a charge of −1 the defect can capture a hole from the valence-band top, which frees 2.72 eV. The atoms then move, and give 0.80 eV to phonons, so the emission peaks at 1.92 eV. Of that relaxation, 0.30 eV is the correction for the cell's size, mostly for the ions' polarisation beyond it. The motion and its forces are only those within the cell. By the forces that set off that motion, the phonons' mean energy is 58 meV, and so the Huang–Rhys factor is 14. That makes the band 0.51 eV wide at half its height in the cold, and 0.56 eV at 300 K. The two states' parabolas cross 1.2 eV up, which is the classical barrier to capture without light. Any error in HSE06's gap passes into these energies. Stiff modes rule the phonons' mean energy, so the Huang–Rhys factor is a lower bound. This isn't the light of a transition within Fe's own d or f shells, which wasn't calculated. The hole is taken from its band's edge, though by this method it first traps itself in this crystal, by 0.43 eV, which would lower the zero-phonon line by as much. In our tests in GaN, this method's emission peaks were 0.15 to 0.9 eV too low.", "O₂ is taken as no richer than at 1000 K and 1 bar, and all else is at 0 K. With the Fermi level less than 0.48 eV above the valence-band top, or less than 0.21 eV below the conduction-band bottom, its energy is below zero, so it would form until it had pushed the Fermi level back.", "The level (+1/0) lies inside r²SCAN's own valence band, and would leave the gap if it moved with that edge to HSE06's. By this method, the last electron at a charge of −1 is bound hardly more deeply, if at all, than one that traps itself in the perfect crystal, which gains 0.55 eV with its self-interaction avoided. So it may belong or pass to the host, and that charge may not be stable. Only the nearest neighbours are listed, so longer bonds may be left out. In such a compound of Rh, HSE06's gap may be too wide as well as too narrow, and the levels' depths err with it. The edges' error also passes into the formation energies of charged states, and of those with a shallow or localised carrier.", "The highest spin of this Fe was run too, and in r²SCAN it lies higher than the state that is given, by 0.21 eV at +1. Another functional may put it lower."]}, "run_times": {"this_property": ["Our DFT code, r²SCAN single point (22 atoms, 32 k-points): 10 s on 4 vCPUs (AMD EPYC).", "Our DFT code, HSE06 single point (22 atoms, 32 k-points): 38 s on 16 vCPUs (AMD EPYC).", "Our DFT code, r²SCAN single point with band energies (22 atoms, 54 k-points, bands at 4 k-points): 15 s on 4 vCPUs (AMD EPYC).", "Our DFT code, r²SCAN DFPT Γ-point phonons, permittivity and Born charges with their ground state (22 atoms, 54 k-points, further k-points of its own for the field's response): 60 s on 16 vCPUs (AMD EPYC).", "pydefect, finite-size charge corrections, 26 runs: 2 to 3 s each on 4 vCPUs, summing to 62 s.", "Its runs, timed or not, include those on the perfect crystal, and any on an element, but not those behind its hull of competing phases."]}}